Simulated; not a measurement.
{"formula": "Fr4RhO5", "space_group": "I4", "property": "electric field gradients and quadrupole couplings", "method": {"name": "r²SCAN", "program": "dft", "known_error": "In our tests on 74 crystals, none a known magnet or with a U, 83 quadrupole couplings lay typically 10% from the measured ones, but small ones can be far off, and in four salts with nearly degenerate d orbitals Fe's Mössbauer splittings were mostly 1.6 to 3 times too large."}, "notes": ["The gradients are for atoms at rest. Vzz is the tensor's principal value of largest size. A coupling is the size of eQVzz/h, for the isotope's tabulated quadrupole moment Q (Stone, IAEA, INDC(NDS)-0833, 2021). A site's number counts its element's sites in the structure's order.", "We haven't compared a gradient at Fr with measurement, so the known error doesn't cover it.", "The gradients are those of the magnetic state, whose order, uneven filling of the orbitals or slight distortion can give a site a gradient or an asymmetry that the structure's symmetry forbids. Where it makes a site's atoms differ, the largest is given. An NQR line leaves out the hyperfine field of that order, which would split it.", "The values leave out spin–orbit coupling.", "The remaining notes are on the crystal's structure and ground state.", "Nearly all the compounds of Fr from which the hull is built are copies of like elements' compounds, so a missing competing phase is likelier than usual.", "The magnetic orders were compared without spin–orbit coupling, which is strong on Rh, and can change which is lowest.", "r²SCAN can choose the wrong magnetic order, or give one to a crystal that really has none."], "caution": "Some of these results are doubtful; see the notes after them.", "values": {"sites": {"Fr": {"Vzz_1e21_V_per_m2": -28.6, "asymmetry": 0.92}, "Rh": {"Vzz_1e21_V_per_m2": 21.5, "asymmetry": 0.0}, "O1": {"Vzz_1e21_V_per_m2": 17.4, "asymmetry": 0.0, "Vzz_axis": "along c (towards a neighbouring Rh)", "isotope": "17O", "quadrupole_coupling_size_MHz": 10.8, "highest_NQR_line_MHz": 3.23}, "O2": {"Vzz_1e21_V_per_m2": 7.96, "asymmetry": 0.96, "Vzz_axis": "at right angles to c (towards a neighbouring Rh)", "isotope": "17O", "quadrupole_coupling_size_MHz": 4.93, "highest_NQR_line_MHz": 1.31}}}, "structure": {"cell": {"a": 9.033, "c": 6.003}, "sites": [["Fr", "8c", 0.1073, 0.2989, 0], ["Rh", "2a", 0, 0, 0.4512], ["O", "2a", 0, 0, 0.1456], ["O", "8c", 0.068, 0.198, 0.5014]], "relaxed_in": "r²SCAN", "starting_structure": "a guess, made by putting other elements into another crystal's structure, with its cell estimated from like compounds, by learned potentials and a fit to DFT's volumes"}, "ground_state": {"method": "r²SCAN", "program": "dft", "energy_above_hull_meV_per_atom": 14, "magnetic_order": "antiferromagnetic"}, "notes_on_the_results": {"notes": ["By Löwdin's projections, O1's p orbital along the axis of Vzz holds 1.34 electrons, and the two across it 1.80 each on average; O2's p orbital along the axis of Vzz holds 1.54 electrons, and the two across it 1.75 each on average. These counts move charge from anions to cations, so they compare only between sites with like neighbours, and to about 0.03 electron. In our tests such counts followed large changes of a gradient, but not always those of about 10%.", "Where the asymmetry is near 1, Vzz's sign and axis say little.", "The remaining notes are on the crystal's structure and ground state.", "Without a U, the gap in r²SCAN of a compound with moments on an open d shell can be several times too narrow."]}, "run_times": {"this_property": ["r²SCAN single point with electric field gradients (20 atoms, 80 k-points, spin-polarised): 67 s on 16 vCPUs (Intel Xeon).", "r²SCAN single point (20 atoms, 80 k-points, spin-polarised): 69 s on 16 vCPUs (Intel Xeon).", "Together these used 36 vCPU-minutes."]}}